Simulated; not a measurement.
{"formula": "MnScAlS4", "space_group": "Imma", "property": "lattice thermal conductivity", "of": {"temperature_K": 300}, "method": {"name": "the phonons' Boltzmann equation with three-phonon, four-phonon and isotope scattering but none by spins, and wave-like tunnelling between branches, on forces from r²SCAN", "program": "The DFT code, phono3py 4.13 and FourPhonon 1.3, with our own scripts for the force constants", "known_error": "In our test of r²SCAN near 300 K on 44 crystals that are bonded in three dimensions, it lay typically 13% above single crystals' measured values and 50% above polycrystals', and one in ten was off by a factor of 2. None of those was a metal or a magnet, or held hydrogen."}, "notes": ["The crystal is taken as perfectly ordered, and any mixing of its elements on one kind of site, as in a solid solution, would usually lower the conductivity, and greatly if their masses differ widely.", "The conductivity is a mean over directions, for the perfect lattice as it is at 0 K, whether or not that survives to this temperature.", "The force constants were fitted to the forces in 50 randomly displaced supercells, with Born charges found by perturbation theory with PBEsol+U, on the crystal as relaxed in that, with a U of 3.9 eV on Mn.", "The forces are those of the antiferromagnetic state that was calculated, at 0 K. Heat that the spins carry is left out, and so is their scattering of phonons. That scattering would lower the lattice's part, above all where the spins are disordered. In our test at 300 K, MnF₂, MnO and MnTe, and NiO and Fe₂O₃ with a U, came out at 0.7 to 1.4 times their measured conductivities, but Cr₂O₃ at 3.4 times.", "The strongest bonds set the cubic forces' share, which says little of a loosely held atom.", "The carriers' medians are weighted by the heat that each mode carries, and that of the free path needn't be the product of the other two. These medians follow whichever modes still carry the heat, so more scattering can raise them.", "Branches are counted from the lowest at each wavevector.", "The phonons' mesh has 490 wavevectors, and a listed mode's share of the heat is that of all its equivalent wavevectors together. The modes nearest Γ also stand for the longer waves that the mesh misses, so their shares, and those of the lowest frequencies, depend on the mesh.", "Tunnelling between branches is in the conductivity, and is left out of the shares of the heat and of the medians.", "An element's sites are numbered in the order in which the structure lists them.", "The heat capacity and the diffusivity too are the vibrations' alone.", "Wavevectors q are in the reciprocal axes of the conventional cell.", "The remaining notes are on the crystal's structure and ground state.", "r²SCAN can choose the wrong magnetic order, or give one to a crystal that really has none."], "caution": "The crystal's structure or ground state is in some doubt; see the notes after the results.", "structure": {"cell": {"a": 7.296, "b": 7.363, "c": 10.388}, "sites": [["Mn", "4c", 0.25, 0.25, 0.25], ["Sc", "4a", 0, 0, 0], ["Al", "4e", 0, 0.25, 0.6325], ["S", "8h", 0, 0.0068, 0.2471], ["S", "8i", 0.2477, 0.25, 0.0001]], "relaxed_in": "r²SCAN", "starting_structure": "a calculated one from the Alexandria database"}, "values": {"conductivity_W_per_m_K": 6.3, "conductivity_by_axis_W_per_m_K": {"a": 6.2, "b": 6.8, "c": 6.1}, "isotopically_pure_conductivity_W_per_m_K": 6.4, "conductivity_in_100_nm_grains_W_per_m_K": 3.2, "conductivity_by_axis_within_one_100_nm_grain_W_per_m_K": {"a": 3.1, "b": 3.7, "c": 2.9}, "frequency_below_which_heat_is_carried_in_100_nm_grains_cm-1": {"50%": 68, "90%": 233}, "percent_of_heat_by_the_lowest_three_branches_in_100_nm_grains": 62, "lattice_thermal_diffusivity_mm2_per_s": 3.4, "isochoric_heat_capacity_MJ_per_m3_K": 1.85, "heat_carriers": {"median_free_path_nm": 130, "median_speed_km_per_s": 3.3, "median_lifetime_ps": 27, "percent_of_heat_capacity_that_carries_half_the_heat": 0.32}, "frequency_below_which_heat_is_carried_cm-1": {"50%": 49, "90%": 152}, "percent_of_heat_by_frequency_cm-1": {"0 to 25": 11, "25 to 50": 43, "50 to 75": 24, "75 to 100": 4, "100 to 125": 3, "125 to 150": 4, "150 to 175": 2, "175 to 200": 1, "200 to 225": 1, "225 to 250": 2, "over 250": 4}, "percent_of_heat_by_branch": {"1": 23, "2": 38, "3": 20, "4": 1, "5": 1, "6": 1, "7 to 42": 17}, "modes_that_carry_the_most_heat": [{"branch": 3, "at": "q = (1/7, 0, 0)", "equivalent_wavevectors": 2, "frequency_cm-1": 43, "speed_km_per_s": 6.3, "lifetime_ps": 68, "percent_of_heat": 5.0}, {"branch": 2, "at": "q = (0, 0, 1/5)", "equivalent_wavevectors": 2, "frequency_cm-1": 25, "speed_km_per_s": 3.7, "lifetime_ps": 180, "percent_of_heat": 4.5}, {"branch": 1, "at": "q = (0, 0, 1/5)", "equivalent_wavevectors": 2, "frequency_cm-1": 25, "speed_km_per_s": 3.7, "lifetime_ps": 180, "percent_of_heat": 4.5}, {"branch": 2, "at": "q = (0, 1/7, 0)", "equivalent_wavevectors": 2, "frequency_cm-1": 25, "speed_km_per_s": 3.8, "lifetime_ps": 150, "percent_of_heat": 4.1}, {"branch": 2, "at": "q = (1/7, 0, 0)", "equivalent_wavevectors": 2, "frequency_cm-1": 25, "speed_km_per_s": 3.8, "lifetime_ps": 140, "percent_of_heat": 3.7}, {"branch": 2, "at": "q = (1/7, 1/7, 1/5)", "equivalent_wavevectors": 8, "frequency_cm-1": 43, "speed_km_per_s": 3.5, "lifetime_ps": 52, "percent_of_heat": 3.7}, {"branch": 2, "at": "q = (1/7, 1/7, 0)", "equivalent_wavevectors": 4, "frequency_cm-1": 35, "speed_km_per_s": 3.6, "lifetime_ps": 89, "percent_of_heat": 3.7}, {"branch": 3, "at": "q = (0, 1/7, 0)", "equivalent_wavevectors": 2, "frequency_cm-1": 44, "speed_km_per_s": 6.7, "lifetime_ps": 44, "percent_of_heat": 3.6}], "heat_capacity_weighted_anharmonic_linewidth_percent_of_frequency": 2.1, "cubic_forces_at_classical_thermal_displacements_percent_of_harmonic": 19, "four_phonon_percent_of_heat_carrying_phonons_scattering": 9, "tunnelling_percent_of_conductivity": 5}, "ground_state": {"method": "r²SCAN", "program": "dft", "energy_above_hull_meV_per_atom": 42, "magnetic_order": "antiferromagnetic"}, "notes_on_the_results": {"notes": ["The conductivity would be 10% higher without four-phonon scattering, and unchanged in the relaxation-time approximation.", "Our own correction for the longest sound waves, which phono3py's mesh samples poorly, gives 19% of the conductivity.", "The grains' walls are taken to scatter every phonon. The conductivity in grains includes 0.35 W/(m K) of tunnelling, which was calculated again with the walls' scattering added to the modes' widths. The values by axis within one grain include tunnelling.", "Tunnelling isn't calculated again for the mean values without four-phonon scattering and with one isotope of each element, but is held at 0.35 W/(m K).", "By the fitted force constants, the lowest optical mode at Γ is 81 cm⁻¹, with 72% of its kinetic energy on Mn, 18% on S (16% on S2) and 10% on Sc; and the lowest mode of the waves that double the cell, at q = (1/2, 0, 1/2), is 68 cm⁻¹, with 45% of its kinetic energy on S (25% on S1 and 21% on S2), 28% on Mn and 23% on Sc. A mode can be low because its atoms are heavy, so these shares needn't show which atom is held most loosely.", "A separate calculation of its harmonic spectrum, by frozen waves, found no imaginary mode at its own wavevectors.", "The remaining notes are on the crystal's structure and ground state.", "Without a U, the gap in r²SCAN of a compound with moments on an open d shell can be several times too narrow."]}, "run_times": {"this_property": ["Drawing of randomly displaced supercells: 2 s on 4 vCPUs (AMD EPYC).", "r²SCAN single point, 54 runs (spin-polarised): from 54 s (84 atoms, 12 k-points) to 4.5 min (140 atoms, 20 k-points) on 16 vCPUs, summing to 2.0 h.", "PBEsol+U single point, 2 runs (28 atoms, 24 k-points, spin-polarised): 29 to 30 s each on 4 vCPUs (AMD EPYC).", "PBEsol+U single point, 2 runs (28 atoms, spin-polarised): 17 s (72 k-points) and 20 s (128 k-points) on 16 vCPUs (AMD EPYC).", "PBEsol+U search for the lowest filling of the orbitals (28 atoms, 4 k-points, spin-polarised, light settings): 11 s on 4 vCPUs (AMD EPYC).", "PBEsol+U relaxation (28 atoms, 36 k-points, spin-polarised, 5 steps): 22 s on 16 vCPUs (AMD EPYC).", "PBEsol+U single point with band energies, 2 runs (28 atoms, 72 k-points, spin-polarised): 16 s (bands at 4 k-points) and 42 s (bands at 70 k-points) on 16 vCPUs (AMD EPYC).", "PBEsol+U DFPT permittivity and Born charges with their ground state (28 atoms, 72 k-points, further k-points of its own for the field's response, spin-polarised): 6.0 min on 16 vCPUs (AMD EPYC).", "phono3py and FourPhonon, phonon Boltzmann transport with three-phonon scattering and randomly sampled four-phonon processes, after a fit of force constants to given forces (14 atoms, 490 three-phonon q-points): 3.9 min on 16 vCPUs (AMD EPYC).", "Together these used 36 vCPU-hours."]}}